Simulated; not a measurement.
{"formula": "Zr3Fe2Si3", "space_group": "Cmcm", "property": "a calculation that gave no result", "of": {"calculation": "a search for hops in a learned potential", "settings": {"ion": "Si", "by": "vacancy"}}, "method": {"name": "a search for hops in a learned potential, for the crystal as relaxed in r²SCAN", "program": "UPET 0.3.1, and the DFT code"}, "notes": ["The remaining notes are on the crystal's structure and ground state.", "r²SCAN puts the magnetic metals Cr, Fe and Co too low in energy beside many of their compounds, so one that has been made can seem unstable, most of all where that element is among its competing phases.", "r²SCAN can give a metal moments that are too large, or that the real one lacks, and can choose the wrong order."], "caution": "The crystal's structure or ground state is in some doubt; see the notes after the results.", "structure": {"cell": {"a": 3.831, "b": 10.148, "c": 13.158}, "sites": [["Zr", "4c", 0, 0.1327, 0.25], ["Zr", "8f", 0, 0.4227, 0.1157], ["Fe", "8f", 0, 0.2766, 0.5836], ["Si", "4c", 0, 0.8335, 0.25], ["Si", "8f", 0, 0.1099, 0.042]], "relaxed_in": "r²SCAN", "starting_structure": "a calculated one from the Materials Project"}, "ground_state": {"method": "r²SCAN", "program": "dft", "energy_above_hull_meV_per_atom": 27, "magnetic_order": "antiferromagnetic", "kind_of_order_is_decided_in_this_method": false}, "notes_on_the_results": {"notes": ["No barrier is given for Si by vacancies, since the lowest path that was found between Si's own sites needs a hop of 3.60 Å, while Fe's lie 2.30 Å from them, so that a cycle of jumps through those, which isn't tried, may be lower. So DFT had no sound path to calculate. The search ran in the learned potential PET-OMat, in a supercell of 64 atoms that repeats every 7.7 Å, with the crystal's lattice held. The vacancy and its saddles were then relaxed again in a cell of 320 atoms (17.1 Å), whose energies are given. The vacancy is lowest at Si2. It is 0.61 eV higher at Si1. Energies are counted from the vacancy's lowest form. The vacancy's lowest hops are one from Si2 to Si2, of 2.49 Å in the bc plane, with its saddle at 0.67 eV; one from Si2 to Si2, of 3.60 Å, at 2.68 eV; one from Si2 to Si2, of 3.83 Å along a, at 4.33 eV; one from Si2 to Si1, of 3.92 Å in the bc plane, at 4.60 eV; one from Si2 to Si1, of 4.04 Å, at 4.73 eV. Of 8 candidate hops, 6 were followed to a saddle. The search dropped 2 of the 8 beforehand, for lying over about 5 eV halfway or for sliding to another resting place. As the potential relaxes them, without DFT, the hops that it followed to a saddle cross the crystal in the ab plane at 2.68 eV, which fails a check and may be far off. That figure doesn't count as a value. Every barrier, place, length and energy here, but the perfect crystal's, comes from structures that the learned potential relaxed and DFT didn't. Within one search, any second potential only recalculates the energies, with no atom moved, and its figures aren't given here.", "The remaining notes are on the crystal's structure and ground state.", "The magnetic order is undecided, since the lowest states are too close to rank with confidence.", "In its magnetic order, a distortion shifts atoms by up to 0.02 Å, which is averaged out in the structure that is given."]}, "run_times": {"this_calculation": ["The learned potential PET-OMat, relaxations and nudged elastic bands for a vacancy's hops, then single points of the smaller cell in MACE-MPA-0 (63 atoms, at least 6 paths, minima and saddles relaxed again with 319 atoms): 2.0 min on 16 vCPUs (Intel Xeon)."]}}